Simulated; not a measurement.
{"formula": "AgSn2Sb2", "space_group": "C2/m", "property": "Mössbauer parameters", "of": {"nucleus": "119Sn"}, "method": {"name": "r²SCAN+rVV10", "program": "dft", "known_error": "In our tests its isomer shifts missed 27 measured ones by 0.12 mm/s on average, and its splittings were typically a quarter off, and too large for tin(II)."}, "notes": ["The parameters are for atoms at rest. Velocities are for the γ ray of 23.87 keV. The splitting has the sign of eQVzz, for the excited level's tabulated quadrupole moment Q of −132 mb (Stone, IAEA, INDC(NDS)-0833, 2021).", "The isomer shift is against CaSnO₃ or SnO₂, from the density at the nucleus by a straight line that is fitted to the measured shifts of 27 sites. How well it ranks similar crystals hasn't been tested.", "Spin–orbit coupling is left out, which can move the gradients at and beside Sn and Sb. In our tests it moved some heavy elements' by next to nothing, and Bi's in Bi₂Se₃ by over half."], "structure": {"cell": {"a": 7.543, "b": 4.356, "c": 8.825, "beta": 107.04}, "sites": [["Ag", "2a", 0, 0, 0], ["Sn", "4i", 0.1263, 0, 0.3707], ["Sb", "4i", 0.3969, 0, 0.1894]], "relaxed_in": "r²SCAN+rVV10", "starting_structure": "a calculated one from the Alexandria database"}, "values": {"sites": {"Sn": {"isomer_shift_mm_per_s": 2.61, "quadrupole_splitting_mm_per_s": -0.34, "Vzz_1e21_V_per_m2": 4.07, "asymmetry": 0.04, "Vzz_axis": "towards a neighbouring Ag"}}}, "ground_state": {"method": "r²SCAN+rVV10", "program": "dft", "energy_above_hull_meV_per_atom": 85, "magnetic_order": "none"}, "notes_on_the_results": {"notes": ["By Löwdin's projections, Sn's valence shell holds 1.62 s and 2.38 p electrons, of which the p orbital along the axis of Vzz holds 0.80 electrons, and the two across it 0.79 each on average. These counts move charge from anions to cations, so they compare only between sites with like neighbours, and to about 0.03 electron. In our tests an imbalance of under 0.2 electron followed the gradient poorly. In a few test crystals an s electron was worth about +3.6 mm/s of shift, and a p electron −0.4.", "The remaining notes are on the crystal's structure and ground state.", "The crystal's structure is within 0.1 Å of space group R-3m."]}, "run_times": {"this_property": ["r²SCAN+rVV10 single point with electric field gradients, 2 runs (5 atoms): 12 s (1,575 k-points) and 22 s (3,249 k-points) on 16 vCPUs (AMD EPYC).", "r²SCAN+rVV10 single point (5 atoms, 720 k-points): 8 s on 16 vCPUs (AMD EPYC).", "Together these used 11 vCPU-minutes."]}}